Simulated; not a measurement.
{"formula": "NaCu2PaCl8", "space_group": "P-1", "property": "effective masses", "method": {"name": "r²SCAN+rVV10 without spin–orbit coupling or phonons, as the bare bands' conductivity masses, averaged over each edge's carriers at 300 K", "program": "The DFT code and BoltzTraP2 26.3.1"}, "notes": ["A carrier's mass is the harmonic mean over directions.", "The distance to the next band is the least at one k-point, among the states within 0.1 eV of the edge.", "A density-of-states mass gives the effective density of states at 300 K, and can lie under the conductivity mass where a band isn't parabolic.", "Values are capped at 50 mₑ. A heavier mass is only rough, and the interpolation's noise can make it far too light.", "In reality an actinide's 5f bands are much changed by spin–orbit coupling and by correlation, which are left out, so the figures for any edge that is made of them are only a rough guide.", "Coordinates of k are in the reciprocal axes of the conventional cell.", "The remaining notes are on the crystal's structure and ground state.", "Few compounds of Pa have been made, so a missing competing phase is likelier than usual.", "r²SCAN binds monovalent Cu in halides too weakly against divalent Cu and the metal, by 0.3 to 0.5 eV for each Cu atom in our tests against measurement. So it makes the real CuCl, CuBr and CuI unstable, and halides with less Cu too stable.", "Where empty 5f levels set the gap, that in r²SCAN+rVV10 can be far narrower than a hybrid functional's, and we haven't tested it against measurement.", "With spin–orbit coupling a gap in r²SCAN+rVV10 is usually too narrow, so it needn't be nearer the real one than the gap without."], "caution": "Some of these results are doubtful; see the notes after them.", "structure": {"cell": {"a": 6.242, "b": 7.254, "c": 7.991, "alpha": 73.31, "beta": 88.55, "gamma": 62.05}, "sites": [["Na", "1a", 0, 0, 0], ["Cu", "2i", 0.0236, 0.6161, 0.8195], ["Pa", "1b", 0, 0, 0.5], ["Cl", "2i", 0.2126, 0.2512, 0.9625], ["Cl", "2i", 0.2029, 0.2485, 0.4433], ["Cl", "2i", 0.2936, 0.76, 0.3295], ["Cl", "2i", 0.3004, 0.7477, 0.7917]], "relaxed_in": "r²SCAN+rVV10", "starting_structure": "a calculated one from the Alexandria database"}, "values": {"electron_mass_mₑ": "over 50", "electron_masses_by_direction_mₑ": {"at 9° from [01−1]": "over 50", "at 23° from [011]": "over 50", "at 18° from the normal to the bc plane": "over 50"}, "electron_mass_within_layers_mₑ": "over 50", "electron_density_of_states_mass_mₑ": 30, "effective_density_of_conduction_states_at_300_K_per_cm3": 4.1e+21, "conduction_bottom_at": "zone-boundary point k = (0, 0.5, 0)", "distance_to_the_next_conduction_band_eV": 0.21, "hole_mass_mₑ": 6.4, "hole_masses_by_direction_mₑ": {"at 20° from the normal to the ac plane": 2.9, "at 18° from [10−1]": 8.5, "at 18° from [111]": "over 50"}, "hole_mass_within_layers_mₑ": 7.2, "hole_density_of_states_mass_mₑ": 9.5, "effective_density_of_valence_states_at_300_K_per_cm3": 7.4e+20, "valence_top_at": "zone-boundary point k = (0, 0, 0.5)", "distance_to_the_next_valence_band_eV": 0.17}, "ground_state": {"method": "r²SCAN+rVV10", "program": "dft", "energy_above_hull_meV_per_atom": 32, "magnetic_order": "none"}, "notes_on_the_results": {"notes": ["The conduction band comes within 0.02 eV of its bottom at the zone-boundary point k = (0.5, 0.5, 0) too.", "Electrons, whose edge lies at the zone-boundary point k = (0, 0.5, 0): 78 mₑ at 9° from [01−1], 420 at 23° from [011] and 1400 at 18° from the normal to the bc plane, with a harmonic mean of 190. Within the layers the mass runs from 78 mₑ at 9° from [01−1] to 450 at 15° from [011], with a harmonic mean of 130. Their band comes within 0.02 eV of that edge at the zone-boundary point k = (0.5, 0.5, 0), where the gap counts as direct. Their density-of-states mass, with all bands and valleys, is 30.0 mₑ. At the edge's own wavevector, the next band lies 0.24 eV higher. Among the states within 0.1 eV of the edge, that vertical distance falls to about 0.21 eV.", "The valence band comes within 0.02 eV of its top at the zone-boundary point k = (0.5, 0.5, 0) too.", "Holes, whose edge lies at the zone-boundary point k = (0, 0, 0.5): 2.93 mₑ at 20° from the normal to the ac plane, 8.53 at 18° from [10−1] and 87 at 18° from [111], with a harmonic mean of 6.38. Within the layers the mass runs from 5.21 mₑ at 21° from b to 11.6 at 5° from c, with a harmonic mean of 7.18. Their band comes within 0.02 eV of that edge at the zone-boundary point k = (0.5, 0.5, 0), where the gap counts as direct. Their density-of-states mass, with all bands and valleys, is 9.55 mₑ. At the edge's own wavevector, the next band lies 0.37 eV lower. Among the states within 0.1 eV of the edge, that vertical distance falls to about 0.17 eV.", "The gap of these bands, 0.69 eV, is well under HSE06's with spin–orbit coupling, 1.73, so their edges may be other states than the real ones, or have other shapes."], "on_the_method": {"known_error": "We have no test on bands as narrow as its electrons' and holes', whose masses depend strongly on the functional, and whose real carriers often hop as small polarons."}}, "run_times": {"this_property": ["r²SCAN+rVV10 single point with band energies, 5 runs (12 atoms, 80 k-points): from 8 s (bands at 100 k-points) to 33 s (bands at 291 k-points) on 16 vCPUs, summing to 93 s.", "BoltzTraP2, band interpolation and Boltzmann transport (12 atoms, 7 bands, 359 irreducible k-points): 4 s on 4 vCPUs (AMD EPYC).", "Together these used 25 vCPU-minutes."]}}